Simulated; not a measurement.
{"formula": "NbNi9Cu2", "space_group": "P4/mmm", "property": "plasma frequency and Fermi velocity", "method": {"name": "r²SCAN", "program": "The DFT code and BoltzTraP2 26.3.1", "known_error": "In our tests on 28 metals, its plasma frequencies missed the measured ones by 13% in the median and were mostly too high, most of all in the magnets Fe and FeSn, at 1.7 and 2.6 times the measured."}, "notes": ["BoltzTraP2 interpolated the bands from 950 irreducible k-points. The sums over the Fermi surface are at 300 K, without spin–orbit coupling. The plasma frequency is Drude's, unscreened. All electrons are taken to have one mean free path λ, which isn't calculated. Correlations that make electrons heavier are left out.", "These are the figures of the magnetic order that is given, and can change much with that order.", "The remaining notes are on the crystal's structure and ground state.", "r²SCAN can give a metal moments that are too large, or that the real one lacks, and can choose the wrong order."], "caution": "The crystal's structure or ground state is in some doubt; see the notes after the results.", "values": {"plasma_frequency_eV": 3.21, "rms_fermi_velocity_1e5_m_per_s": 2.49, "resistivity_times_mean_free_path_1e-16_ohm_m2": 14.4, "lowest_plasma_frequency_eV": 2.52, "highest_plasma_frequency_eV": 3.5, "resistivity_times_mean_free_path_along_best_axis_1e-16_ohm_m2": 12.6, "resistivity_times_mean_free_path_along_worst_axis_1e-16_ohm_m2": 20.2, "spin_polarisation_of_current_percent": 25}, "structure": {"cell": {"a": 3.569, "c": 10.515}, "sites": [["Nb", "1a", 0, 0, 0], ["Ni", "1c", 0.5, 0.5, 0], ["Ni", "2e", 0, 0.5, 0.5], ["Ni", "2h", 0.5, 0.5, 0.3371], ["Ni", "4i", 0, 0.5, 0.1738], ["Cu", "2g", 0, 0, 0.3391]], "relaxed_in": "r²SCAN", "starting_structure": "a calculated one from the Alexandria database"}, "ground_state": {"method": "r²SCAN", "program": "dft", "energy_above_hull_meV_per_atom": 40, "magnetic_order": "ferromagnetic", "kind_of_order_is_decided_in_this_method": false}, "notes_on_the_results": {"notes": ["The plasma frequency is 3.50 eV in the ab plane and 2.52 along c, with a root mean square of 3.21.", "The resistivity times λ is 12.6 × 10⁻¹⁶ Ω m² in the ab plane and 20.2 along c, with a harmonic mean of 14.4.", "The mean plasma frequency is 2.54 eV for the majority spin and 1.96 eV for the minority spin, which add in squares. In these sums the two spins have 0.16 and 0.55 states per eV and atom, with root-mean-square velocities of 4.15 and 1.73 × 10⁵ m/s. With one relaxation time, the current's spin polarisation is 25%, in favour of the majority spin.", "The remaining notes are on the crystal's structure and ground state.", "The magnetic order is undecided, since the lowest states are too close to rank with confidence."]}, "run_times": {"this_property": ["r²SCAN single point with band energies, 10 runs (12 atoms, 784 k-points, spin-polarised): from 13 s (bands at 60 k-points) to 2.1 min (bands at 177 k-points) on 16 vCPUs, summing to 11 min.", "BoltzTraP2, band interpolation and Boltzmann transport, 4 runs (12 atoms): from 9 s (21 bands, 60 irreducible k-points) to 20 s (24 bands, 950 irreducible k-points) on 4 vCPUs (Intel Xeon), summing to 47 s.", "Together these used 2.9 vCPU-hours."]}}